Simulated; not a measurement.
{"material": "amorphous Ga₀.₇Nb₀.₃O₁.₈ on Si", "family": "amorphous insulators on silicon, germanium and other cubic channels", "design": {"channel": "Si", "host": "Ga", "guest": "Nb", "share": 0.3, "nitrogen": 0}, "what": "one periodic stack of amorphous Ga₀.₇Nb₀.₃O₁.₈ and Si(001), with two interfaces", "formula": "Ga31Nb13O95Si88", "method": "A stack is periodic, with two abrupt interfaces on Si(001), and has no native oxide, interlayer, hydrogen or fixed charge. The insulator has just enough extra anions to take the electrons of the faces' cut bonds. The insulator was melted and quenched between the faces by the learned potential PET-MAD, with every mass set to 25 u, under restraints that keep the channel whole, its back bonds free of anions, the anions apart and the film unpolarised. Then r²SCAN relaxed it for up to about eight steps at one k-point, with the channel's inner planes held, and lined up the two sides by the potentials at their atoms. The insulator's edges are medians over 6 cells of the glass alone, which PET-MAD quenched and r²SCAN relaxed. They are from PBE0 with 1/ε∞ of exact exchange, in one snapshot of PET-MAD's zero-point and 300 K vibrations. The channel's edges are HSE06's at r²SCAN's lattice, with the valence edge raised as spin–orbit coupling raises r²SCAN's. The code is our DFT code, but for the channel's lattice and spin–orbit shift and the glass's ε∞, which are VASP's.", "check_against_measurements": {"summary": "This method failed its check, against internal photoemission from one group on 12 channels and photoemission from seven groups on silicon. Between channels, a change in the insulator's conduction edge over the channel's valence edge was 0.68 eV off (root mean square), where 0.5 was allowed and predicting no change gives 0.70. A change of insulator was 0.69 eV off for electrons, against 0.64, and 0.87 for holes, against 0.92. Without silica, both were about twice as far off as predicting no change. Against internal photoemission, the conduction edges of insulators other than silica lay 0.5 eV too low on silicon, on average, and 0.5 eV too high on germanium. Barriers for holes were 0.7 eV too high on average, and Al₂O₃'s and HfO₂'s on silicon 0.9 to 2.3 eV too high. Nine of the alloy channels weren't compared, SiGe among them. The channel's gap, which the barrier for electrons subtracts, is unchecked, as are the density, the permittivity and the bonds.", "properties": {}}, "caveats": ["The potential feels no long-range field, and it sets where the ions near the interface end up, and so the interface's dipole. Melting eight pairs again in r²SCAN moved their mean barriers by up to 0.7 eV, and the standard errors leave that out.", "A stack has a gap if r²SCAN gives it over 0.3 eV at its one k-point. The others are averaged in, and the mean is unsound if they are the majority.", "By our own rule, a cell is partly crystallised if its cations' strongest Bragg peak is over half a perfect crystal's. Glassy ones have 0.15 to 0.4 of it, and some lie between.", "The hybrid's gaps of these glasses can miss those of real films by about 2 eV either way. Silica's is 9.9 eV against a measured 8.9 (Afanas'ev and Stesmans, 2000)."], "this_stack": {"electron_barrier_ev": 0.694, "hole_barrier_ev": 4.089, "r2scan_gap_at_one_k_point_ev": 0.748}, "mean_of_all_stacks": {"electron_barrier_ev": null, "hole_barrier_ev": null, "percent_with_a_gap": 30.0}, "partly_crystallised": false, "strongest_bragg_peak_of_the_cations": 0.264, "mean_atom_of_the_channel_faces": {"bonds_to_insulator_anions": 2.0, "bonds_to_insulator_cations": 0.0, "bonds_along_the_face": 0.0, "share_with_under_four_bonds": 0.0}, "largest_force_left_ev_angstrom": 0.111, "quench_ps": 15.0, "structure_from_learned_potential": {"lattice_angstrom": [[10.88, 0.0, 0.0], [0.0, 10.88, 0.0], [0.0, 0.0, 31.57]], "sites_fractional": [["Si", 0.982, 0.9837, 0.4378], ["Si", 0.2801, 0.2707, 0.4225], ["Si", 0.0116, 0.4964, 0.439], ["Si", 0.3121, 0.7935, 0.4326], ["Si", 0.5045, 0.0031, 0.4169], ["Si", 0.6955, 0.2136, 0.4362], ["Si", 0.4759, 0.486, 0.4229], ["Si", 0.7693, 0.7768, 0.4324], ["Si", 0.1242, 0.3808, 0.3883], ["Si", 0.3763, 0.1291, 0.3786], ["Si", 0.1343, 0.8783, 0.3955], ["Si", 0.378, 0.6382, 0.3843], ["Si", 0.6253, 0.3694, 0.3881], ["Si", 0.8698, 0.1295, 0.3953], ["Si", 0.6377, 0.8728, 0.3826], ["Si", 0.8765, 0.6184, 0.3943], ["Si", 0.9964, 0.2504, 0.3478], ["Si", 0.2436, 0.9966, 0.3443], ["Si", 0.0037, 0.7483, 0.3496], ["Si", 0.2492, 0.5046, 0.3445], ["Si", 0.5051, 0.2554, 0.3411], ["Si", 0.7594, 0.0075, 0.3445], ["Si", 0.5065, 0.7529, 0.3419], ["Si", 0.7529, 0.5006, 0.3471], ["Si", 0.125, 0.125, 0.3015], ["Si", 0.375, 0.375, 0.3015], ["Si", 0.125, 0.625, 0.3015], ["Si", 0.375, 0.875, 0.3015], ["Si", 0.625, 0.125, 0.3015], ["Si", 0.875, 0.375, 0.3015], ["Si", 0.625, 0.625, 0.3015], ["Si", 0.875, 0.875, 0.3015], ["Si", 0.0, 0.0, 0.2585], ["Si", 0.25, 0.25, 0.2585], ["Si", 0.0, 0.5, 0.2585], ["Si", 0.25, 0.75, 0.2585], ["Si", 0.5, 0.0, 0.2585], ["Si", 0.75, 0.25, 0.2585], ["Si", 0.5, 0.5, 0.2585], ["Si", 0.75, 0.75, 0.2585], ["Si", 0.125, 0.375, 0.2154], ["Si", 0.375, 0.125, 0.2154], ["Si", 0.125, 0.875, 0.2154], ["Si", 0.375, 0.625, 0.2154], ["Si", 0.625, 0.375, 0.2154], ["Si", 0.875, 0.125, 0.2154], ["Si", 0.625, 0.875, 0.2154], ["Si", 0.875, 0.625, 0.2154], ["Si", 0.0, 0.25, 0.1723], ["Si", 0.25, 0.0, 0.1723], ["Si", 0.0, 0.75, 0.1723], ["Si", 0.25, 0.5, 0.1723], ["Si", 0.5, 0.25, 0.1723], ["Si", 0.75, 0.0, 0.1723], ["Si", 0.5, 0.75, 0.1723], ["Si", 0.75, 0.5, 0.1723], ["Si", 0.125, 0.125, 0.1292], ["Si", 0.375, 0.375, 0.1292], ["Si", 0.125, 0.625, 0.1292], ["Si", 0.375, 0.875, 0.1292], ["Si", 0.625, 0.125, 0.1292], ["Si", 0.875, 0.375, 0.1292], ["Si", 0.625, 0.625, 0.1292], ["Si", 0.875, 0.875, 0.1292], ["Si", 0.9968, 0.9996, 0.0844], ["Si", 0.2476, 0.2523, 0.0849], ["Si", 0.0003, 0.4973, 0.0853], ["Si", 0.2482, 0.7494, 0.0866], ["Si", 0.4999, 0.0008, 0.0864], ["Si", 0.7519, 0.2462, 0.0864], ["Si", 0.4983, 0.5019, 0.0847], ["Si", 0.7479, 0.7503, 0.0839], ["Si", 0.1225, 0.3722, 0.0392], ["Si", 0.3709, 0.1227, 0.0439], ["Si", 0.1156, 0.864, 0.0433], ["Si", 0.372, 0.6297, 0.0413], ["Si", 0.6216, 0.3669, 0.0448], ["Si", 0.8711, 0.1226, 0.0397], ["Si", 0.6213, 0.8792, 0.0408], ["Si", 0.8699, 0.6166, 0.0422], ["Si", 0.9742, 0.2669, 0.9954], ["Si", 0.252, 0.9834, 0.0044], ["Si", 0.0115, 0.7172, 0.9981], ["Si", 0.2285, 0.5228, 0.9986], ["Si", 0.5136, 0.2278, 0.0004], ["Si", 0.7215, 0.0226, 0.9955], ["Si", 0.465, 0.7872, 0.9992], ["Si", 0.7612, 0.4687, 0.0012], ["O", 0.7701, 0.9713, 0.9509], ["O", 0.4593, 0.2886, 0.9569], ["O", 0.8116, 0.5788, 0.7236], ["O", 0.9727, 0.9463, 0.7533], ["O", 0.5677, 0.5308, 0.5522], ["O", 0.7703, 0.1073, 0.6264], ["O", 0.1961, 0.2045, 0.7925], ["Ga", 0.731, 0.5847, 0.5685], ["O", 0.2077, 0.1027, 0.8823], ["O", 0.3281, 0.6527, 0.7592], ["O", 0.1136, 0.8897, 0.905], ["Ga", 0.28, 0.3117, 0.7515], ["Ga", 0.8504, 0.8325, 0.6092], ["O", 0.8459, 0.8721, 0.8701], ["O", 0.1409, 0.0364, 0.5974], ["O", 0.4139, 0.1114, 0.5757], ["Ga", 0.2376, 0.9378, 0.8639], ["O", 0.9631, 0.3896, 0.4701], ["O", 0.3579, 0.8871, 0.9865], ["O", 0.9963, 0.6535, 0.8647], ["Nb", 0.0928, 0.8659, 0.7232], ["Ga", 0.6687, 0.843, 0.5252], ["Ga", 0.9305, 0.3819, 0.5263], ["Ga", 0.2814, 0.0589, 0.7779], ["O", 0.9812, 0.4946, 0.795], ["O", 0.1068, 0.9457, 0.8216], ["O", 0.054, 0.3344, 0.8645], ["Ga", 0.0846, 0.0588, 0.9217], ["O", 0.6511, 0.2544, 0.5728], ["Ga", 0.4308, 0.1148, 0.6884], ["O", 0.3415, 0.835, 0.6106], ["O", 0.0601, 0.9368, 0.6721], ["O", 0.2111, 0.5881, 0.6178], ["O", 0.3094, 0.722, 0.4786], ["O", 0.1058, 0.7981, 0.5336], ["O", 0.2942, 0.5675, 0.538], ["Nb", 0.4077, 0.4054, 0.915], ["Ga", 0.707, 0.4941, 0.9036], ["Nb", 0.8848, 0.622, 0.7752], ["O", 0.833, 0.3196, 0.6714], ["Ga", 0.1902, 0.2414, 0.85], ["Nb", 0.2031, 0.4347, 0.5847], ["Ga", 0.636, 0.3543, 0.5249], ["O", 0.2329, 0.2908, 0.5482], ["O", 0.8036, 0.5596, 0.6193], ["O", 0.9499, 0.0808, 0.882], ["O", 0.5472, 0.2018, 0.6563], ["Ga", 0.9815, 0.4908, 0.8544], ["O", 0.615, 0.1257, 0.9853], ["Ga", 0.5013, 0.2412, 0.6016], ["Ga", 0.6346, 0.2328, 0.8647], ["O", 0.3722, 0.384, 0.4356], ["Ga", 0.3146, 0.9963, 0.6047], ["O", 0.173, 0.4284, 0.7264], ["O", 0.4242, 0.5717, 0.8901], ["O", 0.5783, 0.8108, 0.8434], ["O", 0.6697, 0.6536, 0.8892], ["O", 0.7498, 0.8499, 0.6566], ["Ga", 0.0601, 0.6366, 0.6448], ["Nb", 0.4909, 0.7263, 0.8939], ["Ga", 0.7787, 0.03, 0.8971], ["O", 0.122, 0.6208, 0.984], ["O", 0.4186, 0.3685, 0.7116], ["O", 0.1749, 0.7105, 0.6855], ["O", 0.6225, 0.4624, 0.6666], ["O", 0.4712, 0.2869, 0.5161], ["Nb", 0.7881, 0.114, 0.5696], ["O", 0.5094, 0.7757, 0.5316], ["Ga", 0.1227, 0.0882, 0.655], ["O", 0.5149, 0.552, 0.4682], ["O", 0.7613, 0.5961, 0.8141], ["O", 0.8499, 0.8005, 0.7961], ["Nb", 0.4547, 0.6236, 0.5186], ["O", 0.9118, 0.9669, 0.5724], ["Ga", 0.1724, 0.6606, 0.5082], ["O", 0.6298, 0.2599, 0.8073], ["O", 0.2609, 0.1934, 0.4664], ["Nb", 0.7886, 0.4843, 0.6716], ["Nb", 0.9365, 0.9546, 0.8145], ["Ga", 0.5343, 0.9662, 0.824], ["O", 0.3719, 0.1575, 0.7404], ["O", 0.2971, 0.0868, 0.6548], ["O", 0.9906, 0.5059, 0.6719], ["O", 0.0732, 0.1984, 0.6936], ["O", 0.8517, 0.4262, 0.8854], ["O", 0.0491, 0.6982, 0.7507], ["Ga", 0.4543, 0.4492, 0.662], ["Nb", 0.536, 0.3642, 0.7628], ["O", 0.018, 0.015, 0.4877], ["Nb", 0.6557, 0.9051, 0.7029], ["O", 0.3171, 0.329, 0.8764], ["O", 0.7021, 0.7559, 0.4772], ["O", 0.1736, 0.0592, 0.9707], ["O", 0.0848, 0.6021, 0.4649], ["Ga", 0.7041, 0.1304, 0.7692], ["O", 0.5135, 0.9661, 0.6815], ["O", 0.3587, 0.8267, 0.8833], ["O", 0.5155, 0.7452, 0.9525], ["O", 0.6838, 0.5082, 0.9601], ["O", 0.7798, 0.4618, 0.5326], ["O", 0.7612, 0.2058, 0.9018], ["O", 0.3644, 0.9922, 0.8225], ["O", 0.1427, 0.3465, 0.6281], ["O", 0.6889, 0.0048, 0.5367], ["O", 0.2934, 0.4725, 0.9552], ["Ga", 0.9867, 0.7796, 0.9016], ["O", 0.8786, 0.8762, 0.4417], ["O", 0.8705, 0.3735, 0.9857], ["O", 0.6533, 0.2583, 0.7303], ["O", 0.4113, 0.9064, 0.4422], ["O", 0.3904, 0.3662, 0.7928], ["O", 0.9894, 0.7482, 0.6138], ["O", 0.8408, 0.0924, 0.8037], ["O", 0.596, 0.7643, 0.7296], ["Ga", 0.0708, 0.3592, 0.6824], ["O", 0.5772, 0.3824, 0.8874], ["Ga", 0.7406, 0.7445, 0.8442], ["O", 0.2349, 0.9381, 0.7407], ["Ga", 0.4746, 0.6491, 0.7331], ["Ga", 0.3097, 0.7117, 0.6454], ["Nb", 0.0835, 0.9626, 0.5416], ["O", 0.4233, 0.6162, 0.6741], ["O", 0.5728, 0.5243, 0.7566], ["Ga", 0.7166, 0.1917, 0.6768], ["Nb", 0.334, 0.1851, 0.5214], ["O", 0.2435, 0.0207, 0.5264], ["O", 0.0595, 0.4683, 0.5543], ["O", 0.6185, 0.058, 0.8657], ["O", 0.7174, 0.2758, 0.4815], ["O", 0.9405, 0.7584, 0.9558], ["O", 0.0061, 0.2192, 0.9466], ["O", 0.9037, 0.2268, 0.549], ["O", 0.7506, 0.7532, 0.5669], ["Ga", 0.1885, 0.599, 0.7362], ["O", 0.4012, 0.3827, 0.611], ["Ga", 0.9211, 0.262, 0.896], ["O", 0.5929, 0.1008, 0.4436], ["O", 0.7517, 0.0556, 0.7132], ["O", 0.6003, 0.9955, 0.7716]]}, "structure_after_r2scan": {"lattice_angstrom": [[10.88, 0.0, 0.0], [0.0, 10.88, 0.0], [0.0, 0.0, 31.57]], "sites_fractional": [["Si", 0.9826, 0.9823, 0.4369], ["Si", 0.2806, 0.2716, 0.4228], ["Si", 0.0079, 0.4995, 0.4392], ["Si", 0.3123, 0.7963, 0.4318], ["Si", 0.5053, 0.0037, 0.4164], ["Si", 0.7, 0.2082, 0.4349], ["Si", 0.4754, 0.4864, 0.4255], ["Si", 0.7709, 0.7778, 0.4327], ["Si", 0.1236, 0.3819, 0.3898], ["Si", 0.3768, 0.1308, 0.379], ["Si", 0.1348, 0.879, 0.3952], ["Si", 0.3802, 0.638, 0.3853], ["Si", 0.6254, 0.3699, 0.3901], ["Si", 0.8717, 0.1273, 0.3947], ["Si", 0.6384, 0.8725, 0.3832], ["Si", 0.875, 0.6195, 0.3946], ["Si", 0.9976, 0.2514, 0.3476], ["Si", 0.2447, 0.9979, 0.3442], ["Si", 0.0033, 0.7486, 0.3493], ["Si", 0.2498, 0.5046, 0.345], ["Si", 0.5059, 0.257, 0.3416], ["Si", 0.759, 0.0065, 0.3441], ["Si", 0.5071, 0.7527, 0.3421], ["Si", 0.752, 0.5001, 0.3473], ["Si", 0.125, 0.125, 0.3015], ["Si", 0.375, 0.375, 0.3015], ["Si", 0.125, 0.625, 0.3015], ["Si", 0.375, 0.875, 0.3015], ["Si", 0.625, 0.125, 0.3015], ["Si", 0.875, 0.375, 0.3015], ["Si", 0.625, 0.625, 0.3015], ["Si", 0.875, 0.875, 0.3015], ["Si", 0.0, 0.0, 0.2585], ["Si", 0.25, 0.25, 0.2585], ["Si", 0.0, 0.5, 0.2585], ["Si", 0.25, 0.75, 0.2585], ["Si", 0.5, 0.0, 0.2585], ["Si", 0.75, 0.25, 0.2585], ["Si", 0.5, 0.5, 0.2585], ["Si", 0.75, 0.75, 0.2585], ["Si", 0.125, 0.375, 0.2154], ["Si", 0.375, 0.125, 0.2154], ["Si", 0.125, 0.875, 0.2154], ["Si", 0.375, 0.625, 0.2154], ["Si", 0.625, 0.375, 0.2154], ["Si", 0.875, 0.125, 0.2154], ["Si", 0.625, 0.875, 0.2154], ["Si", 0.875, 0.625, 0.2154], ["Si", 0.0, 0.25, 0.1723], ["Si", 0.25, 0.0, 0.1723], ["Si", 0.0, 0.75, 0.1723], ["Si", 0.25, 0.5, 0.1723], ["Si", 0.5, 0.25, 0.1723], ["Si", 0.75, 0.0, 0.1723], ["Si", 0.5, 0.75, 0.1723], ["Si", 0.75, 0.5, 0.1723], ["Si", 0.125, 0.125, 0.1292], ["Si", 0.375, 0.375, 0.1292], ["Si", 0.125, 0.625, 0.1292], ["Si", 0.375, 0.875, 0.1292], ["Si", 0.625, 0.125, 0.1292], ["Si", 0.875, 0.375, 0.1292], ["Si", 0.625, 0.625, 0.1292], ["Si", 0.875, 0.875, 0.1292], ["Si", 0.9974, 0.9997, 0.085], ["Si", 0.2479, 0.2525, 0.0853], ["Si", 0.0, 0.4977, 0.0855], ["Si", 0.2492, 0.7489, 0.0869], ["Si", 0.5002, 0.0016, 0.0866], ["Si", 0.7517, 0.2469, 0.0867], ["Si", 0.4984, 0.5022, 0.0852], ["Si", 0.7481, 0.7507, 0.0844], ["Si", 0.1236, 0.373, 0.0395], ["Si", 0.3714, 0.1244, 0.0442], ["Si", 0.1168, 0.8649, 0.0443], ["Si", 0.3745, 0.6304, 0.0412], ["Si", 0.6214, 0.3685, 0.0452], ["Si", 0.8726, 0.1236, 0.0403], ["Si", 0.6233, 0.8804, 0.0411], ["Si", 0.87, 0.6185, 0.0425], ["Si", 0.9735, 0.2698, 0.9968], ["Si", 0.2529, 0.9838, 0.0059], ["Si", 0.0139, 0.7197, 0.9998], ["Si", 0.2286, 0.5251, 0.9999], ["Si", 0.5152, 0.2287, 0.0016], ["Si", 0.7229, 0.0255, 0.9968], ["Si", 0.466, 0.7909, 0.0004], ["Si", 0.7614, 0.4704, 0.0023], ["O", 0.7738, 0.9769, 0.9517], ["O", 0.4608, 0.2905, 0.9578], ["O", 0.8209, 0.5786, 0.724], ["O", 0.9806, 0.9496, 0.7559], ["O", 0.5535, 0.5571, 0.5597], ["O", 0.7678, 0.1026, 0.6272], ["O", 0.1982, 0.2125, 0.7945], ["Ga", 0.7202, 0.5845, 0.5698], ["O", 0.2132, 0.1104, 0.8849], ["O", 0.3327, 0.6545, 0.7601], ["O", 0.1158, 0.8964, 0.9041], ["Ga", 0.2849, 0.3133, 0.7523], ["Ga", 0.8454, 0.831, 0.6093], ["O", 0.8495, 0.8794, 0.8717], ["O", 0.1335, 0.041, 0.598], ["O", 0.4136, 0.1169, 0.5762], ["Ga", 0.2448, 0.9466, 0.8656], ["O", 0.9562, 0.3937, 0.4708], ["O", 0.358, 0.8886, 0.987], ["O", 0.9994, 0.6594, 0.8662], ["Nb", 0.095, 0.8692, 0.7239], ["Ga", 0.6664, 0.842, 0.5246], ["Ga", 0.9196, 0.3805, 0.526], ["Ga", 0.2719, 0.0602, 0.7801], ["O", 0.9837, 0.4995, 0.7973], ["O", 0.1197, 0.965, 0.8206], ["O", 0.0578, 0.3405, 0.8665], ["Ga", 0.0873, 0.0647, 0.9231], ["O", 0.6501, 0.2491, 0.5736], ["Ga", 0.426, 0.1139, 0.6884], ["O", 0.3385, 0.8402, 0.6105], ["O", 0.059, 0.9425, 0.6736], ["O", 0.2107, 0.5923, 0.6175], ["O", 0.3063, 0.7278, 0.4786], ["O", 0.104, 0.8041, 0.5345], ["O", 0.2858, 0.5726, 0.5385], ["Nb", 0.4108, 0.41, 0.917], ["Ga", 0.7084, 0.4998, 0.9049], ["Nb", 0.8905, 0.6263, 0.776], ["O", 0.8291, 0.3193, 0.6706], ["Ga", 0.1949, 0.2481, 0.8521], ["Nb", 0.1985, 0.439, 0.5829], ["Ga", 0.6394, 0.335, 0.5223], ["O", 0.2397, 0.3004, 0.5468], ["O", 0.8033, 0.5579, 0.6188], ["O", 0.9542, 0.0852, 0.8815], ["O", 0.5463, 0.2003, 0.6572], ["Ga", 0.9858, 0.4967, 0.8566], ["O", 0.6164, 0.128, 0.9857], ["Ga", 0.5001, 0.2431, 0.6027], ["Ga", 0.6378, 0.2386, 0.8653], ["O", 0.37, 0.3852, 0.4381], ["Ga", 0.3072, 0.0009, 0.6014], ["O", 0.1789, 0.4326, 0.7276], ["O", 0.4313, 0.578, 0.8935], ["O", 0.5835, 0.8186, 0.8443], ["O", 0.6751, 0.6603, 0.8898], ["O", 0.7456, 0.8502, 0.6572], ["Ga", 0.0615, 0.6381, 0.645], ["Nb", 0.497, 0.7333, 0.8953], ["Ga", 0.7815, 0.0355, 0.8982], ["O", 0.1229, 0.6231, 0.9846], ["O", 0.4237, 0.3715, 0.7127], ["O", 0.1768, 0.7124, 0.6859], ["O", 0.6253, 0.4704, 0.6699], ["O", 0.4759, 0.2844, 0.515], ["Nb", 0.7849, 0.1125, 0.5703], ["O", 0.5037, 0.7877, 0.5288], ["Ga", 0.1219, 0.092, 0.6553], ["O", 0.5116, 0.5505, 0.4719], ["O", 0.7629, 0.6057, 0.8134], ["O", 0.8616, 0.806, 0.799], ["Nb", 0.4495, 0.632, 0.5203], ["O", 0.9101, 0.9652, 0.5723], ["Ga", 0.17, 0.6687, 0.5072], ["O", 0.6388, 0.2654, 0.8077], ["O", 0.2599, 0.1919, 0.4668], ["Nb", 0.7924, 0.4851, 0.6717], ["Nb", 0.9446, 0.9627, 0.8176], ["Ga", 0.5371, 0.9723, 0.8246], ["O", 0.3622, 0.1569, 0.7399], ["O", 0.2952, 0.0864, 0.6538], ["O", 0.9943, 0.505, 0.6713], ["O", 0.0746, 0.2037, 0.6939], ["O", 0.8545, 0.4331, 0.8868], ["O", 0.054, 0.7015, 0.752], ["Ga", 0.4581, 0.4536, 0.6628], ["Nb", 0.5426, 0.3684, 0.7635], ["O", 0.0223, 0.0191, 0.4869], ["Nb", 0.6552, 0.9078, 0.7041], ["O", 0.3212, 0.3374, 0.8769], ["O", 0.7039, 0.7525, 0.4778], ["O", 0.173, 0.0591, 0.9721], ["O", 0.0749, 0.6061, 0.4671], ["Ga", 0.7092, 0.1335, 0.7693], ["O", 0.5112, 0.9663, 0.6839], ["O", 0.3634, 0.8327, 0.8845], ["O", 0.5218, 0.7544, 0.9533], ["O", 0.6841, 0.513, 0.9612], ["O", 0.7638, 0.4563, 0.534], ["O", 0.7654, 0.2105, 0.902], ["O", 0.3684, 0.0015, 0.8235], ["O", 0.1558, 0.3504, 0.6291], ["O", 0.6872, 0.003, 0.5382], ["O", 0.2934, 0.4743, 0.9561], ["Ga", 0.9906, 0.7842, 0.9037], ["O", 0.8796, 0.8762, 0.445], ["O", 0.87, 0.3754, 0.9857], ["O", 0.6554, 0.2589, 0.7305], ["O", 0.4104, 0.9096, 0.4422], ["O", 0.3982, 0.3643, 0.7934], ["O", 0.9865, 0.7525, 0.6167], ["O", 0.8441, 0.0929, 0.8041], ["O", 0.6006, 0.7677, 0.7323], ["Ga", 0.0818, 0.3638, 0.6824], ["O", 0.5809, 0.3874, 0.8883], ["Ga", 0.7452, 0.7518, 0.8448], ["O", 0.2388, 0.9365, 0.7416], ["Ga", 0.4787, 0.6532, 0.7336], ["Ga", 0.3102, 0.715, 0.6448], ["Nb", 0.0767, 0.9671, 0.5415], ["O", 0.4237, 0.621, 0.6749], ["O", 0.5762, 0.5296, 0.7578], ["Ga", 0.7156, 0.1909, 0.6768], ["Nb", 0.3354, 0.1855, 0.5208], ["O", 0.2445, 0.0256, 0.5304], ["O", 0.0476, 0.4613, 0.5573], ["O", 0.621, 0.0645, 0.8661], ["O", 0.73, 0.2592, 0.482], ["O", 0.9441, 0.7653, 0.9576], ["O", 0.0066, 0.2216, 0.9477], ["O", 0.9005, 0.2266, 0.5505], ["O", 0.7473, 0.753, 0.5673], ["Ga", 0.1932, 0.6041, 0.7363], ["O", 0.4083, 0.3861, 0.6123], ["Ga", 0.9238, 0.2688, 0.8974], ["O", 0.5942, 0.0991, 0.444], ["O", 0.7547, 0.0564, 0.7137], ["O", 0.6043, 0.9996, 0.7722]]}, "definitions": "The barrier for holes is the channel's valence edge less the insulator's, and that for electrons is the insulator's conduction edge less the channel's. By our own rule, the glass's valence edge passes over one filled level for every 20 anions, which in oxides usually puts it 0.2 to 0.7 eV under the highest, and with nitrogen can put it further. Its conduction edge passes over up to as many empty levels that are spread over fewer than ten atoms.", "notes_on_the_results": {"why_null": "Most of this design's stacks have no gap, so charge can cross their interfaces and pin the line-up. The mean barriers are left null, as are those of each stack with no gap."}, "run_times": ["r²SCAN and HSE06 on the channel's crystal in our DFT code (8 atoms): 26 s on 16 vCPUs (Intel Xeon).", "melt, quench and vibrations of the glass with PET-MAD, 6 runs (112 atoms): 2,828 to 3,188 s each on 4 vCPUs (AMD EPYC).", "r²SCAN relaxation of the glass in our DFT code, 6 runs (112 atoms): 239 to 652 s each on 16 vCPUs (AMD EPYC).", "levels of the glass in our DFT code, once with HSE06 and twice with dielectric-dependent PBE0, 6 runs (112 atoms): 345 to 724 s each on 16 vCPUs (AMD EPYC, Intel Xeon).", "melt and quench of the insulator on the channel with PET-MAD, 10 runs (227 atoms): 725 to 1,385 s each on 16 vCPUs (AMD EPYC, Intel Xeon).", "r²SCAN relaxation of the stack in our DFT code, 10 runs (227 atoms): 119 to 285 s each on 16 vCPUs (AMD EPYC, Intel Xeon)."]}